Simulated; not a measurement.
{"formula": "KZnScF6", "space_group": "Imma", "property": "band gap", "method": {"name": "HSE06, without phonons or spin–orbit coupling, but for the values that name the coupling", "program": "dft"}, "notes": ["Coordinates of k are in the reciprocal axes of the conventional cell."], "structure": {"cell": {"a": 7.263, "b": 7.631, "c": 10.759}, "sites": [["K", "4e", 0, 0.25, 0.5551], ["Zn", "4c", 0.25, 0.25, 0.25], ["Sc", "4a", 0, 0, 0], ["F", "4e", 0, 0.25, 0.3135], ["F", "4e", 0, 0.25, 0.934], ["F", "16j", 0.2035, 0.0597, 0.1181]], "relaxed_in": "r²SCAN", "starting_structure": "a calculated one from the Alexandria database"}, "values": {"band_gap_eV": 6.9, "gap_type": "indirect, but nearly direct", "valence_top_at": "zone-boundary point k = (0, 0, 1)", "conduction_bottom_at": "Γ", "least_direct_gap_eV": 6.93, "least_direct_gap_at": "Γ", "band_gap_with_spin_orbit_eV": 6.89}, "ground_state": {"method": "r²SCAN", "program": "dft", "energy_above_hull_meV_per_atom": 59, "band_gap_eV": 5.33, "magnetic_order": "none"}, "notes_on_the_results": {"notes": ["The gap with spin–orbit coupling is HSE06's, less the 0.01 eV that the coupling takes from the gap in r²SCAN on this structure."], "on_the_method": {"known_error": "In our tests on 19 halides to which it gave over 6 eV, HSE06 was 2 eV narrower than the measured gap on average."}}, "run_times": {"this_property": ["HSE06 single point with band energies (18 atoms, 16 k-points, bands at 3 k-points): 23 s on 16 vCPUs (Intel Xeon).", "r²SCAN+SOC single point with band energies (18 atoms, 45 k-points, with a search for the band edges over many further k-points): 23 s on 16 vCPUs (Intel Xeon).", "Together these used 12 vCPU-minutes.", "Of these, the runs added for a study of the band edges with spin–orbit coupling (methods run: r²SCAN+SOC) used 6.1 vCPU-minutes.", "A calculation may also rest on runs that weren't added for it."]}}